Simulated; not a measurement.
{"formula": "RbAgFeBr5", "space_group": "C2/c", "property": "refractive index and optical absorption", "method": {"name": "r²SCAN+U+rVV10 by independent particles, moved to HSE06's gap, without excitons, local fields, phonons or spin–orbit coupling", "program": "dft", "known_error": "We have no test on magnets, and in our tests on 54 other crystals with direct gaps over 1.2 eV, it missed the refractive index measured below the gap by 3% on average."}, "notes": ["In a magnet one shift for all transitions is crude, and those within an ion's own shell, which colour many such crystals, are missing.", "The onsets share the error of HSE06's gap. In our tests on 44 magnetic insulators of 3d metals, HSE06 missed the measured gap, mostly an edge of absorption, by 0.7 eV on average, and was usually too wide.", "The remaining notes are on the crystal's structure and ground state.", "In our tests on five chlorides and bromides, the gap in r²SCAN with a U was up to 1.5 eV too narrow.", "r²SCAN+U+rVV10 can choose the wrong magnetic order, or give one to a crystal that really has none."], "structure": {"cell": {"a": 9.516, "b": 12.869, "c": 9.19, "beta": 111.29}, "sites": [["Rb", "4e", 0, 0.3466, 0.25], ["Ag", "4a", 0, 0, 0], ["Fe", "4e", 0, 0.6761, 0.25], ["Br", "4e", 0, 0.0849, 0.25], ["Br", "8f", 0.1249, 0.2176, 0.627], ["Br", "8f", 0.1708, 0.4278, 0.9487]], "relaxed_in": "r²SCAN+U+rVV10 (U = 2.5 eV on Fe)", "starting_structure": "a calculated one from the Alexandria database"}, "values": {"refractive_index_at_long_wavelengths": 1.99, "electronic_permittivity": 3.98, "refractive_index_at_589_nm": 1.99, "refractive_index_at_589_nm_by_polarisation": {"along c": 1.8, "at 25° from a": 1.98, "at 13° from b": 2.18}, "birefringence_at_long_wavelengths": 0.11, "birefringence_at_589_nm": 0.385, "abbe_number": null, "onset_of_direct_absorption_at_1_per_μm_eV": 1.79, "onset_above_band_gap_eV": 0.0, "onset_of_direct_absorption_at_10_per_μm_eV": 1.86, "direct_absorption_at_589_nm_per_μm": 7.3, "efficiency_of_an_ideal_solar_cell_0.5_μm_thick_by_direct_absorption_percent": 27.0}, "ground_state": {"method": "r²SCAN+U+rVV10", "program": "dft", "energy_above_hull_meV_per_atom": 39, "magnetic_order": "antiferromagnetic"}, "notes_on_the_results": {"notes": ["Every transition is moved up by 0.84 eV, which makes the least direct gap 1.79 eV, as in HSE06. That is also its band gap.", "The transition across r²SCAN+U+rVV10's least direct gap is weak: its Kane energy 2|p|²/m is 0.14 eV, as a mean over polarisations. That is summed over the 2 transitions within about 0.03 eV of the lowest. No transition at that point up to 3.0 eV higher has a mean Kane energy of 1 eV. But absorption is strong just above that gap, so the transition across the least direct gap doesn't describe the edge.", "The polarisations' onsets lie close together: their spread, from where one reaches 1 per μm to where all do, is 0.04 eV.", "Up to 9 eV, the mean ε₂, smoothed by 0.1 eV, has peaks of 2.3 at 2.0 eV, 1.9 at 3.3 eV and 3.1 at 6.6 eV.", "Light of 589 nm lies above the direct gap, so the index there is the real part of a complex one, which we haven't tested and which can change fast with the wavelength. The mean index doesn't rise from 656 nm to 486, where it is 2.42 and 1.69, so it has no Abbe number.", "Sunlight (AM1.5G) offers 20.0 mA/cm² above the band gap of 1.79 eV, of which a film 500 nm thick on a mirror, with no reflection at its front, absorbs 19.7. With only the radiative loss of a perfect absorber with that gap, a film's efficiency would be 27.0%."]}, "run_times": {"this_property": ["HSE06 single point with band energies (32 atoms, 6 k-points, bands at 6 k-points, spin-polarised): 2.5 min on 32 vCPUs (Intel Xeon).", "r²SCAN+U+rVV10 single point with independent-particle optics (32 atoms, 48 k-points, 12-point k-mesh for the optics, 358 bands, k·p interpolation between the k-points, spin-polarised): 6.2 min on 16 vCPUs (Intel Xeon).", "r²SCAN+U+rVV10 single point with independent-particle optics (32 atoms, 48 k-points, 1 k-point for the optics, 72 empty bands, spin-polarised): 7.0 min on 16 vCPUs (Intel Xeon).", "Together these used 4.8 vCPU-hours."]}}